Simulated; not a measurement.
{"formula": "BaSr2Hf2O7", "space_group": "I4/mmm", "property": "electronic permittivity and Born charges", "method": {"name": "HSE06 perturbation theory, with the ions held, on the structure from r²SCAN", "program": "dft", "known_error": "In our tests of HSE06 on 19 crystals without moments, the electronic permittivity was typically 2% from the measured one, and at worst 35% too low."}, "notes": ["The indices and the reflectance, at normal incidence, hold well below the gap and above the vibrations, and the polarisability is by Clausius and Mossotti's relation. A single permittivity is a mean over directions, and the single index and the reflectance follow from the mean electronic permittivity. The principal indices are listed lowest first, and the birefringence is their spread.", "Tensors have x along a and y in the plane of a and b, and a Born tensor is that of the atom at its site's listed position, with a row for each direction of the field. An element's sites are numbered in the structure's order.", "The structure's stability wasn't tested in HSE06.", "The values leave out spin–orbit coupling.", "The remaining notes are on the crystal's structure and ground state.", "The gap in r²SCAN is typically 20 to 30% too narrow, by our tests."], "structure": {"cell": {"a": 4.137, "c": 21.031}, "sites": [["Ba", "2a", 0, 0, 0], ["Sr", "4e", 0, 0, 0.1869], ["Hf", "4e", 0, 0, 0.3986], ["O", "2b", 0, 0, 0.5], ["O", "4e", 0, 0, 0.301], ["O", "8g", 0, 0.5, 0.1008]], "relaxed_in": "r²SCAN", "starting_structure": "a calculated one, made by putting other elements into a structure from the Materials Project or the Crystallography Open Database and relaxing it with the learned potential PET-OMat"}, "values": {"electronic_permittivity": 3.8, "refractive_index": 1.95, "principal_refractive_indices": [1.947, 1.947, 1.953], "birefringence": 0.006, "reflectance_below_the_gap": 0.104, "electronic_polarisability_Å3_per_formula_unit": 20.7, "electronic_permittivity_tensor": [[3.79, 0, 0], [0, 3.79, 0], [0, 0, 3.81]], "born_charges_e": [{"site": "Ba", "mean": 2.69, "tensor": [[2.77, 0, 0], [0, 2.77, 0], [0, 0, 2.52]]}, {"site": "Sr", "mean": 2.5, "tensor": [[2.33, 0, 0], [0, 2.33, 0], [0, 0, 2.86]]}, {"site": "Hf", "mean": 5.4, "tensor": [[5.52, 0, 0], [0, 5.52, 0], [0, 0, 5.17]]}, {"site": "O1", "mean": -2.71, "tensor": [[-2.08, 0, 0], [0, -2.08, 0], [0, 0, -3.97]]}, {"site": "O2", "mean": -2.5, "tensor": [[-1.88, 0, 0], [0, -1.88, 0], [0, 0, -3.74]]}, {"site": "O3", "mean": -2.7, "tensor": [[-4.38, 0, 0], [0, -1.94, 0], [0, 0, -1.78]]}]}, "ground_state": {"method": "r²SCAN", "program": "dft", "energy_above_hull_meV_per_atom": 12, "magnetic_order": "none"}, "run_times": {"this_property": ["HSE06 single point (12 atoms, 25 k-points): 7 s on 16 vCPUs (AMD EPYC).", "HSE06 DFPT permittivity and Born charges with their ground state (12 atoms, 25 k-points, further k-points of its own for the field's response): 54 s on 16 vCPUs (AMD EPYC).", "Together these used 16 vCPU-minutes."]}}